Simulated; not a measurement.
{"formula": "YCd3P3", "space_group": "P6_3/mmc", "property": "spin–orbit splittings at the band edges", "method": {"name": "r²SCAN with spin–orbit coupling", "program": "dft", "known_error": "In our tests on 11 semiconductors with no atom heavier than tellurium, r²SCAN's split-off energies were typically 5% under the measured ones (in Carrier and Wei, arXiv:cond-mat/0403409), while its gaps are usually too narrow, and its spin splittings have had only one test against measurement (Sakano et al., arXiv:1205.3005)."}, "notes": ["The bands, and so the gap, were made self-consistent with spin–orbit coupling, with no atom moved.", "The crystal has an inversion, which with time reversal keeps every level twofold, so no band's spins are split."], "values": {"r²SCAN_gap_without_the_coupling_eV": 0.89, "r²SCAN_gap_with_the_coupling_eV": 0.87, "valence_top_at": "Γ", "conduction_bottom_at": "M", "valence_spin_splitting_meV": 0, "valence_spin_splitting_coefficient_α_eV_Å": 0, "conduction_spin_splitting_meV": 0, "conduction_spin_splitting_coefficient_α_eV_Å": 0}, "structure": {"cell": {"a": 4.234, "c": 20.951}, "sites": [["Y", "2a", 0, 0, 0], ["Cd", "2c", "1/3", "2/3", 0.25], ["Cd", "4f", "1/3", "2/3", 0.6261], ["P", "2d", "1/3", "2/3", 0.75], ["P", "4f", "1/3", "2/3", 0.0746]], "relaxed_in": "r²SCAN", "starting_structure": "a guess, made by putting other elements into another crystal's structure, and relaxing or resizing it with learned potentials"}, "ground_state": {"method": "r²SCAN", "program": "dft", "energy_above_hull_meV_per_atom": 23, "magnetic_order": "none"}, "notes_on_the_results": {"notes": ["Without the coupling, neither edge is a threefold level that lies clear of the other bands, so no split-off energy is given.", "The remaining notes are on the crystal's structure and ground state.", "At its size, the gap in r²SCAN is typically 20 to 40% too narrow, by our tests, and can be under half the real one."]}, "run_times": {"this_property": ["r²SCAN+SOC single point with band energies (14 atoms, 98 k-points, with a search for the band edges over many further k-points): 20 s on 16 vCPUs (Intel Xeon)."]}}